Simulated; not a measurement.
{"title": "The binding of Ag–P pairs in Cu", "host": {"structure": "face-centred cubic", "space_group": "Fm-3m (225)", "sites_in_the_supercell": 108, "its_shortest_side_Å": 10.7}, "method": "Plane-wave PAW DFT in VASP 6.6.1, at 0 K and with no zero-point energy, in one periodic supercell of the ideal crystal. The learned potential PET-MAD proposed starts, and r²SCAN relaxed them. PBEsol and RPBE are single points on those structures, scaled to each one's own volume, and might themselves prefer others. All three share r²SCAN's corrections for a denser k-mesh and for elastic images. Relaxations were at a fixed lattice, at 420 eV on a 2×2×2 shifted mesh. The pairs' began shaken, and any symmetry that they nearly ended with was then made exact. The guests' values are from final single points at 500 eV, on a 4×4×4 shifted mesh, with Gaussian smearing of 0.2 eV extrapolated to none. The denser mesh is 6×6×6 shifted, with r²SCAN's density held, so VASP warns of its stress and forces, which aren't used. The potential relaxed 16 placings of the pair, and r²SCAN 3 of those: the nearest few, and the potential's lowest. So a lower form, or a bound one further apart, can have been missed. Sites are compared without the correction for images, with a replaced atom going to the bulk. No run with a guest had spin.", "definitions": "A binding energy is the total energy of the two lone guests' cells, less that of the pair's cell and the perfect one, so it's positive where they attract. It's corrected for each cell's elastic energy with its periodic images, by point dipoles in an anisotropic continuum, from r²SCAN's stresses and stiffness in all three methods. Each guest is on the site that r²SCAN found lowest for it alone, of those listed as tried, and may shift in a pair. Only the lowest place of each sort is given, and another, such as a second kind of void, can lie within 0.03 eV. The host lacks only the atoms that the guests replace. No further vacancy, antisite or third guest takes part, and nothing precipitates, though any of those may lie far lower. Spins are collinear, with no spin–orbit coupling. A relaxation volume is that by which the free crystal would swell, and a moment is that in the atom's own sphere. A guest's neighbours are the host's atoms up to 0.35 Å beyond its nearest. A lone guest's offset of under 0.1 Å from its site may only be left from a shaken start.", "lab_check": "Pairs of two substitutional guests narrowly missed one of our marks against measurements. For five first-neighbour pairs of In in Cu and Ag, measured by perturbed angular correlation (tabulated by Baumvol et al., Phys. Rev. B 22, 5115), r²SCAN's mean error is 0.032 eV, or 29% of their mean binding, where the mark was 30%. But its mean error in their differences is 78% of the mean difference, where the mark was 70%. The sign is right in those five, and in five of six others of In in Ag (measured by Sternik and Królas). The sixth, In–Mn, attracts in the lab, while r²SCAN finds next to no binding. No other host, and no non-metal guest, was checked.", "known_errors": "The cell's size is probably the largest error. Going from 108 to 256 atoms moved r²SCAN's binding energy of the closest pair by 0.004 eV (2%) for Al–Al in Cu and 0.005 (10%) for Cu–Cu in Al, but by 0.08 (48%) for Ti–O in Al, whose greatest fell by 0.06 (60%). So one of under about 0.1 eV may be the cell's, even where the methods agree. Relaxing at the coarser settings can leave 0.02 eV, which is 20% of a weak binding of 0.1 eV. In five cases, denser meshes moved r²SCAN's by up to 0.024 eV (at most 14% of a case's largest), and the other two methods', with the shared correction, by up to 0.04 (at most 42%). In two, a higher cutoff with harder datasets moved them by up to 0.008 eV (5%). Those tests moved a lone guest's relaxation volume by up to 1.3 Å³ (20%). A harder search with the same potential, from another seed, found no lower pair in 6 of 6 cases. All these tests were in Al or Cu, but for one of the self-consistent mesh in Mo. Halving the smearing moves a binding energy by 0.005 eV on average (5% of a weak one), and by up to 0.025. No second code has repeated these values.", "host's_volume_per_atom_Å³": {"r²SCAN": 11.39, "PBEsol": 11.31, "RPBE": 12.41}, "lone_guests_in_r²SCAN": {"Ag": {"site": "in place of Cu", "neighbours_Å": "12 Cu at 2.59", "off_its_site_Å": 0.0, "Bader_charge": -0.17, "relaxation_volume_Å³": 6.6, "principal_elastic_dipoles_eV": [6.7, 6.7, 6.7]}, "P": {"site": "in place of Cu", "other_sites_tried_eV_above_it": {"between the sites": 2.35}, "neighbours_Å": "12 Cu at 2.53", "off_its_site_Å": 0.0, "Bader_charge": -0.57, "relaxation_volume_Å³": 1.1, "principal_elastic_dipoles_eV": [1.2, 1.2, 1.2]}}, "pairs": [{"distance_Å": 2.68, "binding_energy_eV": {"r²SCAN": -0.074, "PBEsol": -0.077, "RPBE": -0.053}, "of_which_the_corrections_eV": {"for_images": 0.004, "to_the_densest_mesh": -0.003}, "r²SCAN": {"their_sites'_distance_Å": 2.53, "shared_neighbours": 4, "change_in_relaxation_volume_Å³": 0.2, "host's_largest_move_Å": 0.08, "Ag": {"neighbours_Å": "5 Cu at 2.59, 6 Cu at 2.60", "off_its_site_Å": 0.0, "Bader_charge": -0.12}, "P": {"neighbours_Å": "1 Cu at 2.41, 4 Cu at 2.47, 2 Cu at 2.52, 4 Cu at 2.65", "off_its_site_Å": 0.16, "Bader_charge": -0.55}}}, {"distance_Å": 3.61, "binding_energy_eV": {"r²SCAN": 0.007, "PBEsol": 0.002, "RPBE": 0.0}, "of_which_the_corrections_eV": {"for_images": 0.002, "to_the_densest_mesh": -0.004}, "r²SCAN": {"their_sites'_distance_Å": 3.57, "shared_neighbours": 4, "change_in_relaxation_volume_Å³": -0.2, "host's_largest_move_Å": 0.08, "Ag": {"neighbours_Å": "4 Cu at 2.58, 4 Cu at 2.59, 4 Cu at 2.61", "off_its_site_Å": 0.03, "Bader_charge": -0.17}, "P": {"neighbours_Å": "4 Cu at 2.52, 4 Cu at 2.53, 4 Cu at 2.54", "off_its_site_Å": 0.01, "Bader_charge": -0.57}}}, {"distance_Å": 4.38, "binding_energy_eV": {"r²SCAN": 0.0, "PBEsol": 0.003, "RPBE": 0.003}, "of_which_the_corrections_eV": {"for_images": 0.002, "to_the_densest_mesh": -0.002}, "r²SCAN": {"their_sites'_distance_Å": 4.37, "shared_neighbours": 2, "change_in_relaxation_volume_Å³": -0.2, "host's_largest_move_Å": 0.07, "Ag": {"neighbours_Å": "12 Cu at 2.59", "off_its_site_Å": 0.0, "Bader_charge": -0.17}, "P": {"neighbours_Å": "2 Cu at 2.50, 5 Cu at 2.52, 5 Cu at 2.54", "off_its_site_Å": 0.01, "Bader_charge": -0.57}}}], "greatest_binding_energy_of_these_eV": {"r²SCAN": 0.007, "PBEsol": 0.003, "RPBE": 0.003}, "the_methods'_agreement": {"the_closest_form": "repels in r²SCAN, PBEsol and RPBE", "each_method's_lowest_form": "is within 0.02 eV of no binding in r²SCAN, PBEsol and RPBE", "methods_that_prefer_another_form_than_r²SCAN's_by_over_0.02_eV": "none"}, "atoms_near_r²SCAN's_lowest_pair_Å": "Ag 0.00 0.00 0.00; P -3.61 0.00 0.00; Cu -5.39 1.79 0.00; Cu -5.39 0.00 1.79; Cu -5.39 -1.79 0.00; Cu -5.39 0.00 -1.79; Cu -1.86 1.83 0.00; Cu -1.86 0.00 1.83; Cu -1.86 -1.83 0.00; Cu -1.86 0.00 -1.83; Cu -3.61 1.80 1.80; Cu -3.61 -1.80 1.80; Cu -3.61 1.80 -1.80; Cu -3.61 -1.80 -1.80; Cu 1.80 1.85 0.00; Cu 1.80 0.00 1.85; Cu 1.80 -1.85 0.00; Cu 1.80 0.00 -1.85; Cu -0.03 1.83 1.83; Cu -0.03 -1.83 1.83; Cu -0.03 1.83 -1.83; Cu -0.03 -1.83 -1.83", "run_times": ["a reference's energy against its size, by r²SCAN in VASP (1 atoms): 138 s on 32 vCPUs (AMD EPYC).", "a reference's energy against its size, by PBEsol in VASP (1 atoms): 50 s on 32 vCPUs (AMD EPYC).", "a reference's energy against its size, by RPBE in VASP (1 atoms): 55 s on 32 vCPUs (AMD EPYC).", "a relaxation by r²SCAN at the quick settings, in VASP, 12 runs (108 to 109 atoms): 539 to 5,994 s each on 32 vCPUs (AMD EPYC, Intel Xeon).", "the strained host, for its stiffness, by r²SCAN in VASP, 6 runs (1 atoms): 391 to 592 s each on 32 vCPUs (AMD EPYC).", "tests of the perfect cell for a distortion and a moment, by r²SCAN in VASP (108 atoms): 4,659 s on 32 vCPUs (AMD EPYC).", "a single point by r²SCAN at the final settings, and on a denser mesh with its density held, in VASP, 8 runs (108 to 109 atoms): 1,331 to 10,306 s each on 32 vCPUs (AMD EPYC, Intel Xeon).", "a search with the learned potential PET-MAD, 5 runs: 32 to 179 s each on 8 vCPUs (AMD EPYC, Intel Xeon).", "a single point by PBEsol at the final settings, in VASP, 6 runs (108 atoms): 366 to 2,244 s each on 32 vCPUs (AMD EPYC, Intel Xeon).", "a single point by RPBE at the final settings, in VASP, 6 runs (108 atoms): 449 to 2,243 s each on 32 vCPUs (AMD EPYC, Intel Xeon)."]}